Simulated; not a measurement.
{"formula": "Zr2Co3Al", "space_group": "P6_3/mmc", "property": "optical response and colour of a metal", "method": {"name": "r²SCAN", "program": "dft", "known_error": "In our tests on 21 metals, its reflectance near 633 nm missed the measured one by 4 percentage points in the median, but by 19 to 28 in copper, TiN and AuAl₂, and in an earlier test by 38 in VN."}, "notes": ["The spectrum is that of independent particles, without local fields or spin–orbit coupling. The free electrons' damping isn't calculated, but taken as 0.1 eV. The transitions between bands are smeared by 0.1 eV, and their lifetimes, which would smooth peaks and dips, are left out.", "A reflectance is a flat surface's at normal incidence, and the colour is that of its mirror reflection in daylight. They and ε are means over polarisations. The film is free-standing and has that mean ε, and the sunlight is AM1.5G. The sphere is far smaller than the wavelength, and a value for a range is a mean over photon energy.", "These are the figures of the magnetic order that is given, and can change much with that order. The plasma energy and colour can be far off if the moments are false. Its magnetic order, with its orbitals, has less symmetry than the structure, and so adds to any difference between polarisations. Domains, or warmth, would average that part out.", "The lowest plasmon is taken as the first energy at which ε₁ rises through zero with an ε₂ under 2, or under 5 if that zero is sharp. The strongest peak of energy loss can lie far higher. Over 8 eV ε₁ often grazes zero, so the plasmon can be many eV wide, and another zero could have counted. Its energy hasn't been tested against measurement.", "The remaining notes are on the crystal's structure and ground state.", "r²SCAN puts the magnetic metals Cr, Fe and Co too low in energy beside many of their compounds, so one that has been made can seem unstable, most of all where that element is among its competing phases.", "r²SCAN can give a metal moments that are too large, or that the real one lacks, and can choose the wrong order."], "caution": "The crystal's structure or ground state is in some doubt; see the notes after the results.", "values": {"unscreened_plasma_energy_of_free_electrons_eV": 2.91, "polarisation_of_plasmon_and_onset": "none, as they are those of the mean ε", "lowest_plasmon_eV": 17.28, "interband_onset_eV": null, "reflectance_percent": {"450 nm": 60, "550 nm": 61, "633 nm": 60, "650 nm": 61}, "permittivity_at_633_nm": {"ε1": -2.3, "ε2": 28}, "interband_ε2": {"0.5 eV": 75, "0.75 eV": 57, "1 eV": 46, "1.25 eV": 43, "1.5 eV": 38, "2 eV": 27, "3 eV": 15, "5 eV": 8.3}, "plasmonic_quality_−ε1/ε2_at_633_nm": 0.08, "colour_CIELAB": {"L*": 82, "a*": -1, "b*": 1, "C*": 1}, "sunlight_absorbed_by_an_opaque_piece_percent": 38, "daylight_through_a_10_nm_film_percent": 16, "width_of_hyperbolic_range_eV": null, "absorption_of_a_small_sphere_in_water_um2_per_um3": {"400 to 700 nm": 13, "700 to 1350 nm": 3.6}, "mean_interband_ε2_from_800_to_2500_nm": 50}, "structure": {"cell": {"a": 5.085, "c": 7.776}, "sites": [["Zr", "4f", "1/3", "2/3", 0.0605], ["Co", "6h", 0.8293, 0.6586, 0.25], ["Al", "2a", 0, 0, 0]], "relaxed_in": "r²SCAN", "starting_structure": "a calculated one from the Open Quantum Materials Database"}, "ground_state": {"method": "r²SCAN", "program": "dft", "energy_above_hull_meV_per_atom": 117, "magnetic_order": "ferrimagnetic"}, "notes_on_the_results": {"notes": ["The free electrons' plasma energy is 2.91 eV (2.9 across c and 3.0 along c). The mean ε₁ first rises through zero at 0.38 eV, but with an ε₂ of 97 that is too damped to count as a plasmon. The lowest zero that is sharp, or has little loss, is the plasmon at 17.28 eV.", "The mean ε₂ of the transitions between bands is already over 1 at 0.3 eV, the lowest energy that is looked at, so no onset is given. A clear window, in which it stays under 1 just above the plasmon, is looked for only where the plasmon lies under 5 eV.", "The absorption of a small sphere of it in water has no strong, clear peak between 0.5 and 5 eV, but rises to 63 μm² per μm³ by 5 eV. The sphere's plasmon needs ε₁ near −3.5 and a small ε₂.", "From 7.15 eV to 8 eV, the highest that is looked at, ε₁ is negative for one polarisation and positive for another, and that is the widest of several such stretches. But to count as hyperbolic it has to be larger in size than ε₂ in both, and no such range is 0.05 eV wide. Within that stretch it comes nearest at 7.60 eV, where ε is 0.34 + 4.3i across c and −1.8 + 4.3i along c.", "The order of its spins splits polarisations that the structure makes alike, so its contrast between polarisations and any hyperbolic range may owe something to that order, and aren't given as values.", "The remaining notes are on the crystal's structure and ground state.", "In its magnetic order, a distortion strains the crystal by up to 2.1% and shifts atoms by up to 0.01 Å, which is averaged out in the structure that is given."]}, "run_times": {"this_property": ["r²SCAN single point with independent-particle optics (12 atoms, 700 k-points, 186 bands, k·p interpolation between the k-points, spin-polarised): 2.4 min on 16 vCPUs (AMD EPYC)."]}}